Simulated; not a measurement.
{"formula": "CoOs(NH3)6(SCN)6", "space_group": "P-1", "property": "effective masses", "method": {"name": "r²SCAN+rVV10 without spin–orbit coupling or phonons, as the bare bands' conductivity masses, averaged over each edge's carriers at 300 K", "program": "The DFT code and BoltzTraP2 26.3.1"}, "notes": ["A carrier's mass is the harmonic mean over directions.", "The distance to the next band is the least at one k-point, among the states within 0.1 eV of the edge.", "A density-of-states mass is that of one band with both spins which would hold as many carriers.", "Spin–orbit coupling on its heavy atoms can change the masses markedly.", "The moments are held in their order, which a real crystal may have lost at 300 K. Another order, even of nearly the same energy, can halve or double a heavy mass.", "Values are capped at 50 mₑ. A heavier mass is only rough, and the interpolation's noise can make it far too light.", "Coordinates of k are in the reciprocal axes of the conventional cell.", "The remaining notes are on the crystal's structure and ground state.", "Without a U, the gap in r²SCAN+rVV10 of a compound with moments on an open d shell can be several times too narrow.", "The magnetic orders were compared without spin–orbit coupling, which is strong on Os, and can change which is lowest.", "r²SCAN+rVV10 can choose the wrong magnetic order, or give one to a crystal that really has none."], "caution": "Some of these results are doubtful; see the notes after them.", "structure": {"cell": {"a": 7.988, "b": 8.06, "c": 8.099, "alpha": 100.25, "beta": 96.59, "gamma": 98.47}, "sites": [["Co", "1a", 0, 0, 0], ["Os", "1h", 0.5, 0.5, 0.5], ["C", "2i", 0.1627, 0.6843, 0.4017], ["C", "2i", 0.3164, 0.5824, 0.8439], ["C", "2i", 0.4126, 0.1591, 0.6799], ["N", "2i", 0.0348, 0.911, 0.7671], ["N", "2i", 0.0869, 0.2293, 0.9661], ["N", "2i", 0.1259, 0.8154, 0.3818], ["N", "2i", 0.1809, 0.5893, 0.8831], ["N", "2i", 0.2312, 0.9658, 0.0776], ["N", "2i", 0.4097, 0.1213, 0.8126], ["H", "2i", 0.001, 0.7814, 0.7293], ["H", "2i", 0.0318, 0.0345, 0.3182], ["H", "2i", 0.0412, 0.3231, 0.0414], ["H", "2i", 0.0457, 0.24, 0.8448], ["H", "2i", 0.1604, 0.9406, 0.7527], ["H", "2i", 0.2169, 0.2601, 0.9835], ["H", "2i", 0.2415, 0.8399, 0.0437], ["H", "2i", 0.2665, 0.9973, 0.2057], ["H", "2i", 0.3219, 0.0319, 0.0232], ["S", "2i", 0.2, 0.4959, 0.4369], ["S", "2i", 0.4079, 0.2014, 0.4868], ["S", "2i", 0.487, 0.4213, 0.2031]], "relaxed_in": "r²SCAN+rVV10", "starting_structure": "a measured one from the Crystallography Open Database"}, "values": {"electron_mass_mₑ": 47, "electron_masses_by_direction_mₑ": {"at 18° from [11−1]": 27, "at 13° from [1−10]": "over 50", "at 10° from [111]": "over 50"}, "electron_density_of_states_mass_mₑ": 8.7, "effective_density_of_conduction_states_at_300_K_per_cm3": 6.4e+20, "conduction_bottom_at": "Γ", "distance_to_the_next_conduction_band_of_its_spin_eV": 1.66, "distance_to_the_conduction_bottom_of_the_other_spin_eV": 1.68, "hole_mass_mₑ": 41, "hole_masses_by_direction_mₑ": {"at 17° from [1−10]": 18, "at 20° from [111]": "over 50", "at 19° from c": "over 50"}, "hole_density_of_states_mass_mₑ": 9.5, "effective_density_of_valence_states_at_300_K_per_cm3": 7.4e+20, "valence_top_at": "zone-boundary point k = (0.5, 0, −0.5)", "distance_to_the_next_valence_band_of_its_spin_eV": 0.09, "distance_to_the_valence_top_of_the_other_spin_eV": 0.18}, "ground_state": {"method": "r²SCAN+rVV10", "program": "dft", "energy_above_hull_meV_per_atom": 148, "magnetic_order": "ferromagnetic", "kind_of_order_is_decided_in_this_method": false}, "notes_on_the_results": {"notes": ["Electrons, whose edge lies at Γ: 27.1 mₑ at 18° from [11−1], 64 at 13° from [1−10] and 89 at 10° from [111], with a harmonic mean of 47.0. Their density-of-states mass, that of one band with both spins which would hold as many carriers as all their valleys do, is 8.67 mₑ. At the edge's own wavevector, the next band of its spin lies 1.69 eV higher. Among the states within 0.1 eV of the edge, that vertical distance falls to about 1.66 eV. The other spin's edge lies about 1.68 eV higher.", "Holes, whose edge lies at the zone-boundary point k = (0.5, 0, −0.5): 18.0 mₑ at 17° from [1−10], 100 at 20° from [111] and 110 at 19° from c, with a harmonic mean of 40.6. Their density-of-states mass, that of one band with both spins which would hold as many carriers as all their valleys do, is 9.52 mₑ. At the edge's own wavevector, the next band of its spin lies 0.20 eV lower. Among the states within 0.1 eV of the edge, that vertical distance falls to about 0.09 eV. The other spin's edge lies about 0.18 eV lower.", "The gap of these bands, 0.55 eV, is well under HSE06's, 1.45, but HSE06 can overstate the gaps of such compounds, so either may be the nearer.", "The real crystal may be a metal, without these band edges.", "The remaining notes are on the crystal's structure and ground state.", "The crystal's relaxation began in space group R-3 with 44 atoms in the primitive cell, and didn't keep that symmetry.", "The magnetic order is undecided, since the lowest states are too close to rank with confidence. The spins lie 8.0 Å or more apart and hardly couple, so they would be paramagnetic at all but the lowest temperatures."], "on_the_method": {"known_error": "We have no test on magnets or on crystals of molecules or on bands as narrow as its electrons' and holes', whose masses depend strongly on the functional, and whose real carriers often hop as small polarons."}}, "run_times": {"this_property": ["r²SCAN+rVV10 single point with band energies, 4 runs (44 atoms, 96 k-points, spin-polarised): from 49 s (bands at 61 k-points) to 90 s (bands at 320 k-points) on 16 vCPUs (AMD EPYC), summing to 4.7 min.", "BoltzTraP2, band interpolation and Boltzmann transport (44 atoms, 6 bands, 61 irreducible k-points): 4 s on 4 vCPUs (AMD EPYC).", "Together these used 75 vCPU-minutes."]}}